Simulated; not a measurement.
{"formula": "IrSi64", "space_group": "P-43m", "property": "magnetic moments under pressure", "method": {"name": "r²SCAN, from cells of slightly less and more volume with the shape and atoms relaxed, at 0 K", "program": "dft", "known_error": "In our tests of r²SCAN on three strongly magnetic metals, the net moment's fall with pressure was within 12% of the measured one in two of them, but three times too small in YFe₂, and in 29 crystals whose d ln m/d ln V was 1 or more, another meta-GGA found no magnetic order in half, and typically differed by a factor of two in the rest."}, "notes": ["The values leave out spin–orbit coupling."], "caution": "Some of these results are doubtful; see the notes after them.", "values": {"log_moment_slope_with_log_volume": null, "hydrostatic_bulk_modulus_GPa": 97.9}, "structure": {"cell": {"a": 10.896}, "sites": [["Ir", "1a", 0, 0, 0], ["Si", "4e", 0.1304, 0.1304, 0.1304], ["Si", "4e", 0.2533, 0.2533, 0.2533], ["Si", "4e", 0.6249, 0.6249, 0.6249], ["Si", "4e", 0.7497, 0.7497, 0.7497], ["Si", "6f", 0.249, 0, 0], ["Si", "6g", 0.2502, 0.5, 0.5], ["Si", "12h", 0.2494, 0.5, 0], ["Si", "12i", 0.1251, 0.1251, 0.6261], ["Si", "12i", 0.3758, 0.3758, 0.1245]], "relaxed_in": "r²SCAN", "starting_structure": "a calculated one from the Open Quantum Materials Database"}, "ground_state": {"method": "r²SCAN", "program": "dft", "energy_above_hull_meV_per_atom": 59, "magnetic_order": "ferromagnetic", "kind_of_order_is_decided_in_this_method": false}, "notes_on_the_results": {"notes": ["With 2% less and more volume (steps of 0.02 in ln V), and the shape and atoms relaxed, in the same magnetic order, the pressure changes by +2.04 and −1.88 GPa, which is a bulk modulus of 97.9 GPa.", "The moments are too weak for a slope, at 0.016 μB per atom. From the squeezed cell to the stretched one, the integral of the spin density's size is 0.016, 0.016 and 0.017 μB per atom.", "Its elastic constants didn't settle whether the structure is mechanically stable, and these results are for it with its symmetry kept.", "The remaining notes are on the crystal's structure and ground state.", "The magnetic order is undecided, since the lowest states are too close to rank with confidence. DFT often gives a metal weak moments that the real one lacks, so this one's may not be real."]}, "run_times": {"this_property": ["r²SCAN relaxation in a fixed cell, 3 runs (65 atoms, 5×5×5 k-mesh, spin-polarised, 3 steps): 84 s to 4.9 min each on 16 vCPUs, summing to 10 min."]}}